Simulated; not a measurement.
{"step": "CH3CCH* → CH2CCH* + H*", "face": "Mo(321)", "about": "Part of a network of reactions for the thermal atomic layer deposition of Mo on itself. The slab was cut from the crystal at rev-vdW-DF2's lattice (a = 3.149 Å), and is 8.2 Å thick, with its lowest 45% of atoms held. It has narrow (110) terraces, between close-packed steps. In rev-vdW-DF2's tests of this slab with Cl, CO and an adatom, a finer k-mesh than the energies' moved an energy of adsorption by up to 0.02 eV (0.9%), a wider cell (where the site was the same) by 0.010 eV (0.5%), and more held layers by 0.007 eV (0.4%), where the percentages are of those energies' mean size.", "method": "Plane-wave PAW DFT in our DFT code. rev-vdW-DF2 made the structures and vibrations, from starts that learned potentials proposed, and r²SCAN+rVV10, optB88-vdW and RPBE are single points on those structures. optB88-vdW is close kin to rev-vdW-DF2, so their agreement shows little, and RPBE has no dispersion, so it binds large fragments too weakly. A star marks what is adsorbed. Each fragment is alone in its cell on a clean face, where a film that grows is crowded and rough. Energies are electronic, with no zero-point energy unless they say so. The slab is Mo66, with its lowest 30 atoms held, in a cell of 1.11 nm² by 25 Å, with a dipole correction. Its k-mesh is 2×2 shifted for structures and 3×3 for energies, which are extrapolated from a Gaussian smearing of 0.2 eV. Each energy had a search for lower electronic states. rev-vdW-DF2's also tested for a magnet, and the other methods have spin only where it found one. Wavenumbers are with the slab held still, so by the reduced mass the stretch of a bond to one of its atoms is too low, by up to about half where that atom is much the lighter. Reactants and products are each at their lowest found, and apart, from runs that aren't among those timed here. Free molecules and solids were relaxed in rev-vdW-DF2 too, in cells and meshes of their own, and each method has one cutoff for them and the slab. Atoms count as bonded within 1.22 times the sum of their covalent radii plus 0.1 Å, and hollows of different stacking aren't told apart.", "search": "The learned potential PET-MAD began 18 scans and 40 guesses with the bonds half made, and refined the lowest, which it also tried at 24 other places. Another learned potential climbed from 32 copies of the lowest tops. DFT tried 4 of the lowest paths, and a lower one may exist. Moves between sites and conformers are taken to be faster than the step. One calculator jumped between all these structures, which is the likely cause of any warning on its trajectory's energy.", "known_errors": ["Against 15 barriers of small molecules on Ru, Rh, Ir and NiAl, derived from measurements (three are those of functionals that match molecular beams, one of them RPBE), the mean absolute error was 0.41 eV (46% of the mean size) in rev-vdW-DF2, 0.50 (55%) in r²SCAN+rVV10, 0.35 (39%) in optB88-vdW and 0.16 (18%) in RPBE. On average rev-vdW-DF2 put the 7 from the gas 0.56 eV (77%) too low, the 5 splittings on the surface 0.29 eV (31%) too low and the 3 recombinations 0.28 eV (22%) too high. In rev-vdW-DF2, 29 differences between them of over 0.2 eV (0.87 on average) were 58% off, and 86% had the right sign. So rev-vdW-DF2 missed our pass mark (0.2 eV and 25%, with differences under 50% off and 85% right in sign). RPBE met it. Trends between faces are barely tested. No measured case had a halogen, a precursor or a large ligand, or was on Mo or a silicide.", "A random 162 steps were searched again on PET-MAD alone, about three times as hard and from another seed. In rev-vdW-DF2 its top was over 0.1 eV lower (about 14% of a typical barrier) in 24, and that much higher in 11. Only 10 of the lower ones were converged saddles that lead to the products, and those were at most 0.5 eV lower.", "As a test of the program alone, VASP made r²SCAN+rVV10 single points on the same structures for 1099 steps of smaller fragments without spin. Its barriers differed from our DFT code's by a mean 0.004 eV (0.6% of their mean size), and by at most 0.03."], "outcome": "The top is a saddle that was converged on DFT's forces, with a negative curvature along its mode. DFT relaxations from its two sides gave the structures before and after it. Those could stop at 0.05 eV/Å, so either may be a shelf and no true minimum.", "top_above_the_reactants_eV": {"rev-vdW-DF2": 0.5, "r²SCAN+rVV10": 0.49, "optB88-vdW": 0.58, "RPBE": 0.55, "range": "0.09 eV, 17% of their mean size (0.09 eV without RPBE)"}, "top_above_the_free_molecule_eV": {"rev-vdW-DF2": -3.23, "r²SCAN+rVV10": -3.57, "optB88-vdW": -3.01, "RPBE": -2.28, "range": "1.29 eV, 43% of their mean size (0.56 eV without RPBE)", "signs": "agree"}, "reaction_energy_eV": {"rev-vdW-DF2": -0.21, "r²SCAN+rVV10": -0.25, "optB88-vdW": -0.15, "RPBE": 0.03, "range": "0.28 eV, 175% of their mean size (0.10 eV without RPBE)", "signs": "too near zero to tell"}, "rates": {"about": "By transition-state theory, at kT/h over the highest in free energy of the top and the two sides, with no tunnelling, diffusion or count of equivalent paths. Where two fragments meet, a constant is per site, and is to be multiplied by both coverages. The adsorbate's atoms vibrate harmonically on a rigid slab, with imaginary modes and those under 50 cm⁻¹ raised to that, which understates the entropy of what is loosely bound.", "°C": [200, 300, 400], "forward": {"rev-vdW-DF2_zero_point_change_to_the_top_eV": -0.14, "rev-vdW-DF2_prefactor_over_the_top_at_300_°C_per_s": "2.7e+12", "log10_rate_constant_per_s": {"rev-vdW-DF2": [8.5, 9.3, 9.8], "r²SCAN+rVV10": [8.7, 9.4, 9.8], "optB88-vdW": [7.7, 8.6, 9.2], "RPBE": [8.1, 8.9, 9.4], "range": [1.0, 0.8, 0.6], "range_without_RPBE": [1.0, 0.8, 0.6]}}, "backward": {"rev-vdW-DF2_zero_point_change_to_the_top_eV": 0.02, "rev-vdW-DF2_prefactor_over_the_top_at_300_°C_per_s": "6.8e+12", "log10_rate_constant_per_s": {"rev-vdW-DF2": [5.0, 6.4, 7.4], "r²SCAN+rVV10": [4.7, 6.1, 7.1], "optB88-vdW": [4.9, 6.3, 7.3], "RPBE": [7.2, 8.2, 8.9], "range": [2.5, 2.1, 1.8], "range_without_RPBE": [0.3, 0.3, 0.3]}}, "from_the_gas": {"about": "Of an ideal gas that is trapped at every collision, and then either leaves or takes this step, on 15 sites a nm².", "collisions_per_site_and_s_at_10_Pa": [13000.0, 12000.0, 11000.0], "log10_chance_per_collision": {"rev-vdW-DF2": [0.0, 0.0, 0.0], "r²SCAN+rVV10": [0.0, 0.0, 0.0], "optB88-vdW": [0.0, 0.0, 0.0], "RPBE": [0.0, 0.0, 0.0], "range": [0.0, 0.0, 0.0], "range_without_RPBE": [0.0, 0.0, 0.0]}}}, "in_rev-vdW-DF2": {"apart": {"CH3CCH*": "C to 3 Mo (×2)", "CH2CCH*": "C to 3 Mo; C to 4 Mo; C to 1 Mo", "H*": "H to 2 Mo"}, "along_the_path": {"before": {"eV_against_the_top_on_the_structures_mesh": -0.5, "parting_C4–H6_Å": 1.11, "bonded": "C to 3 Mo (×2)"}, "top": {"eV_against_the_top_on_the_structures_mesh": 0.0, "parting_C4–H6_Å": 1.56, "bonded": "C to 3 Mo (×2); C to 1 Mo; H to 1 Mo"}, "after": {"eV_against_the_top_on_the_structures_mesh": -0.5, "parting_C4–H6_Å": 2.56, "bonded": "C to 3 Mo (×2); C to 1 Mo; H to 2 Mo"}}, "at_the_top": {"bonds_to_the_slab_Å": {"C1–Mo(s)": [2.19, 2.31, 2.34], "C3–Mo(s)": [2.12, 2.25, 2.38], "C4–Mo(s)": [2.33], "H6–Mo(s)": [1.83]}, "own_bonds_Å": {"C1–H2": 1.1, "C1–C3": 1.42, "C3–C4": 1.45, "C4–H5": 1.1, "C4–H7": 1.1}, "bader_charge_e": -1.29, "bader_charges_e": {"C1": -0.56, "H2": 0.05, "C3": -0.58, "C4": -0.11, "H5": 0.04, "H6": -0.18, "H7": 0.05}, "work_function_eV": {"clean": 4.45, "with_it": 4.1}, "d_band_centre_of_the_bonded_atoms_when_clean_eV": -0.18, "largest_move_of_a_slab_atom_Å": 0.14, "wavenumbers_cm-1": "1027i 162 261 293 306 390 423 477 565 749 874 887 1010 1022 1067 1324 1395 1651 2950 2967 3036", "structure_Å": "C1 0.00 0.00 1.07; H2 -0.16 -0.66 1.94; C3 -0.15 1.40 1.27; C4 -0.68 2.33 2.25; H5 -1.65 2.09 2.71; H6 -1.26 3.64 1.61; H7 0.03 2.78 2.95; Mo(s) -1.32 0.71 -0.69; Mo(s) 0.69 -1.14 -0.66; Mo(s) 1.71 1.20 0.02; Mo(s) -0.35 3.16 0.10"}}, "notes": ["No barrier was sought between the gas and its adsorbed state."], "run_times": ["a search for a fragment's poses with the learned potential PET-MAD (73 atoms): 431 s on 16 vCPUs (Intel Xeon).", "a search for a step's saddles with the learned potential PET-MAD (73 atoms): 218 s on 16 vCPUs (Intel Xeon).", "rev-vdW-DF2 search for a saddle and its ends in our DFT code, with the learned potential PET-MAD choosing the steps, 2 runs (73 atoms): 349 to 2,034 s each on 16 vCPUs (AMD EPYC, Intel Xeon).", "rev-vdW-DF2 relaxation of a slab in our DFT code (66 atoms): 29 s on 16 vCPUs (AMD EPYC).", "rev-vdW-DF2 single point on a slab in our DFT code, with a search for lower electronic states, 3 runs (66 to 73 atoms): 16 to 343 s each on 16 vCPUs (AMD EPYC).", "r²SCAN+rVV10 single point on a slab in our DFT code, with a search for lower electronic states, 2 runs (66 to 73 atoms): 117 to 215 s each on 16 vCPUs (AMD EPYC, Intel Xeon).", "optB88-vdW single point on a slab in our DFT code, with a search for lower electronic states, 2 runs (66 to 73 atoms): 36 to 55 s each on 16 vCPUs (AMD EPYC).", "RPBE single point on a slab in our DFT code, with a search for lower electronic states, 2 runs (66 to 73 atoms): 34 to 61 s each on 16 vCPUs (AMD EPYC, Intel Xeon).", "searches for saddles and their ends with a learned potential, and not DFT (73 atoms): 22 s on one shared H100.", "rev-vdW-DF2 force constants of an adsorbate by finite differences in our DFT code, 2 runs (73 atoms): 200 to 392 s each on 16 vCPUs (AMD EPYC)."]}